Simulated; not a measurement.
{"formula": "La4Pd5Au2", "space_group": "P2/m", "property": "optical response and colour of a metal", "method": {"name": "r²SCAN", "program": "dft", "known_error": "In our tests on 21 metals, its reflectance near 633 nm missed the measured one by 4 percentage points in the median, but by 19 to 28 in copper, TiN and AuAl₂, and in an earlier test by 38 in VN."}, "notes": ["The spectrum is that of independent particles, without local fields or spin–orbit coupling. The free electrons' damping isn't calculated, but taken as 0.1 eV. The transitions between bands are smeared by 0.1 eV, and their lifetimes, which would smooth peaks and dips, are left out.", "A reflectance is a flat surface's at normal incidence, and the colour is that of its mirror reflection in daylight. They and ε are means over polarisations. The film is free-standing and has that mean ε, and the sunlight is AM1.5G. The sphere is far smaller than the wavelength, and a value for a range is a mean over photon energy. The dip is the lowest clear local minimum from 390 to 750 nm, and its place is only rough.", "r²SCAN misplaces the f levels of La, so the transitions from or to them are unreliable.", "The lowest plasmon is taken as the first energy at which ε₁ rises through zero with an ε₂ under 2, or under 5 if that zero is sharp. The strongest peak of energy loss can lie far higher. Over 8 eV ε₁ often grazes zero, so the plasmon can be many eV wide, and another zero could have counted. Its energy hasn't been tested against measurement."], "values": {"unscreened_plasma_energy_of_free_electrons_eV": 2.83, "least_unscreened_plasma_energy_over_polarisations_eV": 2.41, "polarisation_of_plasmon_and_onset": "in the direction in which the crystal conducts best", "lowest_plasmon_eV": 11.04, "interband_onset_eV": null, "reflectance_percent": {"450 nm": 43, "550 nm": 40, "633 nm": 42, "650 nm": 43}, "permittivity_at_633_nm": {"ε1": 3.0, "ε2": 12}, "dip_in_reflectance": {"wavelength_nm": 540, "reflectance_percent": 40}, "interband_ε2": {"0.5 eV": 62, "0.75 eV": 40, "1 eV": 28, "1.25 eV": 22, "1.5 eV": 15, "2 eV": 12, "3 eV": 13, "5 eV": 8.5}, "colour_CIELAB": {"L*": 70, "a*": 2, "b*": -2, "C*": 3}, "sunlight_absorbed_by_an_opaque_piece_percent": 49, "daylight_through_a_10_nm_film_percent": 36, "width_of_hyperbolic_range_eV": 0.0, "absorption_of_a_small_sphere_in_water_um2_per_um3": {"400 to 700 nm": 15, "700 to 1350 nm": 7.8}, "mean_interband_ε2_from_800_to_2500_nm": 31}, "structure": {"cell": {"a": 7.367, "b": 4.057, "c": 8.574, "beta": 91.46}, "sites": [["La", "2m", 0.2437, 0, 0.6207], ["La", "2m", 0.2533, 0, 0.1153], ["Pd", "1b", 0, 0.5, 0], ["Pd", "2n", 0.0245, 0.5, 0.3271], ["Pd", "2n", 0.3506, 0.5, 0.8786], ["Au", "2n", 0.4018, 0.5, 0.3608]], "relaxed_in": "r²SCAN", "starting_structure": "a calculated one from the Alexandria database"}, "ground_state": {"method": "r²SCAN", "program": "dft", "energy_above_hull_meV_per_atom": 6, "magnetic_order": "none"}, "notes_on_the_results": {"notes": ["The free electrons' plasma energy is 2.83 eV (3.2 along b, 2.9 nearly perpendicular to the ab plane and 2.4 at 9° from a). The plasmon is given for light polarised in the direction in which the crystal conducts best. That polarisation's ε₁ first rises through zero at 1.31 eV, but with an ε₂ of 12 that is too damped to count as a plasmon. The lowest zero that is sharp, or has little loss, is the plasmon at 11.04 eV.", "For light polarised in the direction in which the crystal conducts best, the ε₂ of the transitions between bands is already over 1 at 0.3 eV, the lowest energy that is looked at, so no onset is given. A clear window, in which it stays under 1 just above the plasmon, is looked for only where the plasmon lies under 5 eV.", "At 633 nm, by axis, ε is 0.48 + 16i at 15° from a, 1.4 + 12i at 13° from c and 7.2 + 9.6i along b. Depending on the polarisation, the reflectance runs from 36 to 50%, a contrast of 14 points.", "The absorption of a small sphere of it in water has no strong, clear peak between 0.5 and 5 eV, but rises to 61 μm² per μm³ by 5 eV. The sphere's plasmon needs ε₁ near −3.5 and a small ε₂.", "From 3.25 eV to 4.15 eV, ε₁ is negative for one polarisation and positive for another, and that is the widest of several such stretches. But to count as hyperbolic it has to be larger in size than ε₂ in both, and no such range is 0.05 eV wide. Within that stretch it comes nearest at 3.91 eV, where ε is −1.0 + 10i at 19° from a and 1.5 + 15i along b."]}, "run_times": {"this_property": ["r²SCAN single point with independent-particle optics (11 atoms, 240 k-points, 120-point k-mesh for the optics, 232 bands, k·p interpolation between the k-points): 74 s on 16 vCPUs (AMD EPYC)."]}}